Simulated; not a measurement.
{"formula": "La2Mg4CuAg", "space_group": "Amm2", "property": "Bader charges", "method": {"name": "r²SCAN, with Bader's analysis of the density", "program": "our DFT code", "known_error": "In our tests on over 100 crystals, our DFT code's and VASP's mean charges of an element differed by 0.01 e in the median, and by about 0.3 e at most, in perchlorates, where our DFT code's match a calculation with all the electrons."}, "notes": ["Sites are numbered by element in the order of the structure's list, and are given only where an element's atoms differ by 0.05 e or more.", "A Bader charge is not an oxidation state: in a salt it's usually smaller, and in an alloy it also counts how the atoms share the space.", "Our own script averages the atoms' charges, and gives any maximum of the density on a bond between two like atoms of a non-metal or metalloid to those atoms.", "Electrons between the atoms, as in an electride, count as an atom's unless the density has a maximum there."], "structure": {"cell": {"a": 8.162, "b": 4.594, "c": 10.422}, "sites": [["La", "2a", 0, 0, 0], ["La", "2b", 0.5, 0, 0.1112], ["Mg", "4c", 0.1887, 0, 0.7065], ["Mg", "4c", 0.2989, 0, 0.4026], ["Cu", "2a", 0, 0, 0.285], ["Ag", "2b", 0.5, 0, 0.8233]], "relaxed_in": "r²SCAN", "starting_structure": "a calculated one from the Open Quantum Materials Database"}, "values": {"mean_charges_e": {"La": 1.07, "Mg": 0.85, "Cu": -2.78, "Ag": -2.79}, "charges_of_unlike_sites_e": {"La1": 1.04, "La2": 1.11, "Mg1": 0.94, "Mg2": 0.77}, "mean_basin_volumes_Å3": {"La": 28.2, "Mg": 14.1, "Cu": 39.6, "Ag": 42.8}}, "ground_state": {"method": "r²SCAN", "program": "our DFT code", "energy_above_hull_meV_per_atom": 4, "magnetic_order": "none"}, "run_times": {"this_property": ["Our DFT code, r²SCAN single point with Bader charges (8 atoms, 480 k-points): 62 s on 4 vCPUs (AMD EPYC)."]}}